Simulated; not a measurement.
{"formula": "Cs2RbPa3S8", "space_group": "P1", "property": "relaxed structure and formation energy", "method": {"name": "r²SCAN+rVV10", "program": "dft", "known_error": "On compounds of Pa to Cm in our tests, with or without rVV10, it missed over 50 measured formation enthalpies by 0.07 to 0.08 eV per atom and 147 volumes by 2.2% on average. Its competing phases and elements may have used any of our builds. Put on one zero, their energies agreed within 0.13 meV per atom in nine of ten, but about one magnetic run in fifty ended in another state."}, "notes": ["The values with spin–orbit coupling rest on a further run, with no atom moved and the spins started along c. All the others leave it out. With Pa to Cm we haven't tested the coupling's effect on the formation energy against measurement, and it can differ much between functionals and between programs.", "The hull is built from a list of measured and predicted phases of these elements, in the same method. Most of those were relaxed by a learned potential and then loosely by DFT, which in a few left the potential's cell as it was.", "In our tests the cohesive energies of Th to Cm missed by up to 1 eV per atom.", "The states at the Fermi level are averaged over about 0.1 eV.", "A label such as Cs1 counts that element's sites, in the structure's order.", "The formation energy is relative to bcc Cs, bcc Rb, tetragonal Pa and orthorhombic S₈.", "Our list of phases has no other structure of this formula, so none was compared.", "Few compounds of Pa have been made, so a missing competing phase is likelier than usual.", "A partly filled 5f shell has several states in r²SCAN, and a calculation can end in one that is up to 0.1 eV per atom above the lowest, with another gap and another ranking of the magnetic orders. An order of the 5f electrons can distort a crystal far more here than it really does: in our tests it strained a cubic one by 3.5%.", "The moments on protactinium are the spins alone, without the orbital moment, which opposes the spin and is usually as large or larger. The real moments on protactinium, and their order, may be quite different, or they may vanish.", "Protactinium has no stable isotope, so this crystal is radioactive.", "r²SCAN+rVV10 can give a metal moments that are too large, or that the real one lacks, and can choose the wrong order."], "caution": "Some of these results are doubtful; see the notes after them.", "values": {"formation_energy_eV_per_atom": -1.741, "energy_above_hull_meV_per_atom": 107, "cohesive_energy_eV_per_atom": 5.14, "band_gap_eV": 0.0, "states_at_fermi_level_per_eV_per_atom": 0.32, "unenhanced_sommerfeld_coefficient_mJ_per_K2_per_mol_of_atoms": 0.76, "density_g_per_cm3": 4.49, "volume_Å3_per_atom": 34.36, "magnetic_order": "ferromagnetic", "kind_of_order_is_decided_in_this_method": false, "net_moment_μB_per_formula_unit": 2.0, "formation_energy_with_spin_orbit_eV_per_atom": -1.75, "band_gap_with_spin_orbit_eV": 0.0, "states_at_fermi_level_with_spin_orbit_per_eV_per_atom": 0.36, "dimensions_of_bonding": 3, "is_polar": true, "nearest_neighbours_Å": {"Pa–S": 2.65, "Rb–S": 3.17, "Cs–S": 3.28}, "neighbours": {"Cs1": "4 S (1 at 3.28, 2 at 3.29 and 1 at 3.38 Å) [CsS₄, with angles of 82 to 131°]", "Cs2": "6 S (3 at 3.43, 1 at 3.44 and 2 at 3.47 Å)", "Rb": "4 S (1 at 3.17, 2 at 3.20 and 1 at 3.45 Å) [RbS₄, with angles of 84, 93, 119 and 129°]", "Pa1": "6 S at 2.69 to 2.81 Å [PaS₆ octahedron, angles 80 to 100°]", "Pa2 and Pa3": "6 S at 2.65 to 2.80 Å [PaS₆ octahedron, angles 81 to 99°]", "S1, S2 and S5": "2 Pa at 2.65 to 2.69 Å (100 to 102° apart) and 2 Cs at 3.28 to 3.47 Å", "S3": "3 Pa (2 at 2.77 and 1 at 2.78 Å) and 1 Cs at 3.38 Å", "S4, S7 and S8": "2 Pa at 2.66 to 2.71 Å (99 to 101° apart), 1 Rb at 3.17 to 3.20 Å and 1 Cs at 3.43 to 3.47 Å", "S6": "3 Pa (2 at 2.80 and 1 at 2.81 Å) and 1 Rb at 3.45 Å"}, "lowest_mixture_of_other_formulas": [{"formula": "CsPaS3", "space_group": "Pm-3m", "share_of_atoms": 0.357, "formation_energy_eV_per_atom": -1.846, "structure_is_from": "Alexandria"}, {"formula": "Cs2Pa2S5", "space_group": "Cmce", "share_of_atoms": 0.321, "formation_energy_eV_per_atom": -1.855, "structure_is_from": "OQMD"}, {"formula": "Rb2Pa2S5", "space_group": "Cmce", "share_of_atoms": 0.321, "formation_energy_eV_per_atom": -1.844, "structure_is_from": "Alexandria"}], "energy_above_that_mixture_meV_per_atom": 107}, "structure": {"cell": {"a": 8.11, "b": 8.305, "c": 9.312, "alpha": 114.57, "beta": 90.12, "gamma": 119.2}, "sites": [["Cs", "1a", 0, 0, 0], ["Cs", "1a", 0.3672, 0.7361, 0.0853], ["Rb", "1a", 0.7377, 0.4782, 0.1872], ["Pa", "1a", 0.3675, 0.7364, 0.5858], ["Pa", "1a", 0.3676, 0.2358, 0.5861], ["Pa", "1a", 0.8667, 0.2358, 0.586], ["S", "1a", 0.0917, 0.6513, 0.7512], ["S", "1a", 0.1118, 0.2243, 0.7662], ["S", "1a", 0.1486, 0.2996, 0.4115], ["S", "1a", 0.1738, 0.8184, 0.4172], ["S", "1a", 0.5584, 0.6514, 0.7519], ["S", "1a", 0.5879, 0.1764, 0.7671], ["S", "1a", 0.6227, 0.2478, 0.4036], ["S", "1a", 0.6428, 0.8184, 0.4177]], "relaxed_in": "r²SCAN+rVV10", "before_relaxation": {"source": "a calculated one from the Alexandria database", "space_group": "R3m", "cell": {"a": 8.307, "c": 24.825}, "sites": [["Cs", "3a", 0, 0, 0], ["Cs", "3a", 0, 0, 0.3643], ["Rb", "3a", 0, 0, 0.6294], ["Pa", "9b", 0.1664, 0.8336, 0.8332], ["S", "3a", 0, 0, 0.2237], ["S", "3a", 0, 0, 0.7745], ["S", "9b", 0.1484, 0.8516, 0.1103], ["S", "9b", 0.1842, 0.8158, 0.5569]]}}, "notes_on_the_results": {"notes": ["DFT reaches this structure both by itself and after a learned potential has taken the relaxation's first steps. No distortion of lower symmetry was looked for, except any that an order of spins or orbitals brings, so the crystal may be unstable against one.", "The crystal's structure is within 0.1 Å of space group Cm.", "The crystal's relaxation began in space group R3m with 14 atoms in the primitive cell, and didn't keep that symmetry.", "Through its 6 S, each Pa shares edges with 4 Pa. That count leaves out Cs and Rb.", "The magnetic order is undecided, since an order that lay near or below parallel spins in rougher runs has no final run on this structure.", "Any gap is under 0.05 eV. Its Fermi level lies about 0.3 eV above a gap of about 1.5 eV, with 2 electrons between them for every 14 atoms. r²SCAN puts the filled 5f levels of protactinium too high and the empty ones too low, which can close a gap, and then makes its magnetic order unreliable.", "With spin–orbit coupling any gap is at most 0.04 eV."]}, "run_times": {"relaxation_and_ground_state": ["The learned potential PET-MAD, first guess at the structure, which DFT may not use (14 atoms): 14 s on 4 vCPUs (Intel Xeon).", "r²SCAN+rVV10 single point, 2 runs (14 atoms): 20 s (100 k-points, light settings) and 24 s (25 k-points, spin-polarised) on 4 vCPUs (Intel Xeon).", "r²SCAN+rVV10 single point, 15 runs (spin-polarised): from 17 s (14 atoms, 128 k-points, light settings) to 5.2 min (28 atoms, 96 k-points) on 16 vCPUs, summing to 29 min.", "r²SCAN+rVV10 relaxation, 6 runs (spin-polarised): from 43 s (14 atoms, 108 k-points, 5 steps) to 5.4 min (28 atoms, 50 k-points, 7 steps) on 16 vCPUs, summing to 20 min.", "r²SCAN+rVV10 single point (14 atoms, 25 k-points, spin-polarised): 2.2 min on 4 vCPUs (Intel Xeon).", "r²SCAN+rVV10 single point, 2 runs (spin-polarised, light settings): 34 s (14 atoms, 100 k-points) and 46 s (28 atoms, 50 k-points) on 16 vCPUs (Intel Xeon).", "r²SCAN+rVV10 relaxation (14 atoms, 50 k-points, spin-polarised, 5 steps): 2.8 min on 16 vCPUs (Intel Xeon).", "r²SCAN+rVV10 single point with band energies, 2 runs (14 atoms, 210 k-points, spin-polarised): 2.0 min (bands at 29 k-points) and 2.8 min (bands at 261 k-points) on 16 vCPUs (Intel Xeon).", "r²SCAN+rVV10 single point with density of states (14 atoms, 48 k-points, 384-point k-mesh for the density of states, spin-polarised): 13 min on 16 vCPUs (Intel Xeon).", "r²SCAN+rVV10+SOC single point with density of states (14 atoms, 48 k-points, 384-point k-mesh for the density of states): 54 min on 16 vCPUs (Intel Xeon).", "r²SCAN+rVV10+SOC single point with band energies (14 atoms, 48 k-points, bands at 20 k-points): 1.7 min on 16 vCPUs (AMD EPYC).", "Together these used 34 vCPU-hours."]}}